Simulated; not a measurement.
{"formula": "PdAgAu4", "space_group": "P-1", "property": "Bader charges", "method": {"name": "r²SCAN, with Bader's analysis of the density", "program": "our DFT code", "known_error": "In our tests on over 100 crystals, our DFT code's and VASP's mean charges of an element differed by 0.01 e in the median, and by about 0.3 e at most, in perchlorates, where our DFT code's match a calculation with all the electrons."}, "notes": ["A Bader charge is not an oxidation state: in a salt it's usually smaller, and in an alloy it also counts how the atoms share the space.", "Our own script averages the atoms' charges, and gives any maximum of the density on a bond between two like atoms of a non-metal or metalloid to those atoms.", "Electrons between the atoms, as in an electride, count as an atom's unless the density has a maximum there.", "The values leave out spin–orbit coupling."], "values": {"mean_charges_e": {"Pd": 0.07, "Ag": 0.27, "Au": -0.09}, "mean_basin_volumes_Å3": {"Pd": 15.5, "Ag": 15.3, "Au": 17.9}}, "structure": {"cell": {"a": 4.954, "b": 5.632, "c": 8.595, "alpha": 104.9, "beta": 90.21, "gamma": 116.98}, "sites": [["Pd", "2i", 0.0393, 0.249, 0.4557], ["Ag", "2i", 0.4536, 0.7487, 0.0434], ["Au", "2i", 0.0394, 0.2465, 0.7858], ["Au", "2i", 0.0437, 0.2475, 0.1252], ["Au", "2i", 0.4525, 0.7436, 0.7062], ["Au", "2i", 0.4611, 0.751, 0.3796]], "relaxed_in": "r²SCAN", "starting_structure": "a calculated one from the Alexandria database"}, "ground_state": {"method": "r²SCAN", "program": "our DFT code", "energy_above_hull_meV_per_atom": 17, "magnetic_order": "none"}, "run_times": {"this_property": ["Our DFT code, r²SCAN single point with Bader charges (12 atoms, 450 k-points): 19 s on 16 vCPUs (AMD EPYC)."]}}